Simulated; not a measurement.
{"formula": "LaRu2Ge2", "space_group": "I4/mmm", "property": "relaxed structure and formation energy", "method": {"name": "r²SCAN", "program": "dft", "known_error": "On alloys and other crystals with few anions or none in our tests, it missed measured formation enthalpies by 0.05 eV per atom and volumes by 1.5% on average."}, "notes": ["A learned potential took the relaxation's first steps, and DFT finished it. No distortion of lower symmetry was looked for, except any that an order of spins or orbitals brings, so the crystal may be unstable against one.", "The hull is built from a list of measured and predicted phases of these elements, in the same method. Most of those were relaxed by a learned potential and then loosely by DFT, which in a few left the potential's cell as it was.", "In our tests the cohesive energies of 22 transition metals missed by 0.4 eV per atom on average, and a compound carries its elements' errors in proportion.", "The states at the Fermi level are averaged over about 0.1 eV.", "The formation energy is relative to double hcp La, hcp Ru and diamond Ge.", "Our list of phases has no other structure of this formula, so none was compared."], "structure": {"cell": {"a": 4.309, "c": 10.134}, "sites": [["La", "2a", 0, 0, 0], ["Ru", "4d", 0, 0.5, 0.25], ["Ge", "4e", 0, 0, 0.3625]], "relaxed_in": "r²SCAN", "before_relaxation": {"source": "a calculated one from the Materials Project", "space_group": "I4/mmm", "cell": {"a": 4.309, "c": 10.141}, "sites": [["La", "2a", 0, 0, 0], ["Ru", "4d", 0, 0.5, 0.25], ["Ge", "4e", 0, 0, 0.3627]]}}, "values": {"formation_energy_eV_per_atom": -0.738, "energy_above_hull_meV_per_atom": 0, "cohesive_energy_eV_per_atom": 5.59, "band_gap_eV": 0.0, "states_at_fermi_level_per_eV_per_atom": 0.38, "unenhanced_sommerfeld_coefficient_mJ_per_K2_per_mol_of_atoms": 0.9, "density_g_per_cm3": 8.58, "volume_Å3_per_atom": 18.82, "magnetic_order": "none", "dimensions_of_bonding": 3, "is_polar": false, "nearest_neighbours_Å": {"Ru–Ge": 2.44, "La–Ru": 3.33}, "neighbours": {"La": "8 Ru at 3.33 Å and 8 Ge at 3.35 Å [2 more Ge at 3.67 Å]", "Ru": "4 Ge at 2.44 Å, 4 Ru at 3.05 Å and 4 La at 3.33 Å", "Ge": "4 Ru at 2.44 Å, 1 Ge at 2.79 Å and 4 La at 3.35 Å [1 more La at 3.67 Å]"}, "lowest_mixture_of_other_formulas": [{"formula": "La2Ru3Ge5", "space_group": "Ibam", "share_of_atoms": 0.571, "formation_energy_eV_per_atom": -0.684, "structure_is_from": "the Materials Project"}, {"formula": "La3Ru4Ge4", "space_group": "I-43m", "share_of_atoms": 0.314, "formation_energy_eV_per_atom": -0.694, "structure_is_from": "Alexandria"}, {"formula": "Ru", "share_of_atoms": 0.114}], "energy_above_that_mixture_meV_per_atom": -129}, "notes_on_the_results": {"notes": ["The relaxed crystal is itself among the listed phases, one from the Materials Project, and the Materials Project or the COD lists a sample in its space group.", "No lower state came from starting with parallel spins."]}, "run_times": {"relaxation_and_ground_state": ["r²SCAN single point, 5 runs (5 atoms): from 3 s (400 k-points, light settings) to 17 s (400 k-points, spin-polarised, light settings) on 4 vCPUs (AMD EPYC), summing to 49 s.", "r²SCAN relaxation (5 atoms, 400 k-points, 5 steps): 21 s on 4 vCPUs (AMD EPYC).", "r²SCAN single point with band energies (5 atoms, 512 k-points, bands at 199 k-points): 22 s on 4 vCPUs (Intel Xeon).", "Together these used 6.1 vCPU-minutes."]}}